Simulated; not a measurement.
{"formula": "BaGaAlO4", "space_group": "C2", "property": "dielectric response", "method": {"name": "r²SCAN perturbation theory, at 0 K", "program": "dft", "known_error": "In our tests against measurements, in r²SCAN, electronic permittivities of main-group and closed-shell compounds were typically 4% too high (65 crystals), and static ones under 20 were 4% off (85, mostly measured at room temperature)."}, "notes": ["The indices and the reflectance, at normal incidence, hold well below the gap and above the vibrations, and the polarisability is by Clausius and Mossotti's relation. A single permittivity is a mean over directions, and the single index and the reflectance follow from the mean electronic permittivity. The principal indices are listed lowest first, and the birefringence is their spread.", "Tensors have x along a and y in the plane of a and b, and a Born tensor is that of the atom at its site's listed position, with a row for each direction of the field. An element's sites are numbered in the structure's order.", "The listed frequencies are harmonic, at Γ and transverse, with each degenerate set given once. Stability away from Γ wasn't calculated.", "The static permittivity is for a cell that keeps its shape, so it leaves out any part from a piezoelectric strain.", "The remaining notes are on the crystal's structure and ground state.", "The gap in r²SCAN is typically 20 to 30% too narrow, by our tests."], "values": {"static_permittivity": 11.3, "electronic_permittivity": 3.03, "ionic_permittivity": 8.27, "refractive_index": 1.74, "principal_refractive_indices": [1.723, 1.744, 1.755], "birefringence": 0.032, "reflectance_below_the_gap": 0.073, "electronic_polarisability_Å3_per_formula_unit": 10.4, "static_permittivity_tensor": [[12.7, 0, -3.5], [0, 8.97, 0], [-3.5, 0, 12.2]], "electronic_permittivity_tensor": [[3.04, 0, 0.05], [0, 3.04, 0], [0.05, 0, 3.01]], "born_charges_e": [{"site": "Ba", "mean": 2.66, "tensor": [[2.56, 0, 0.22], [0.01, 2.57, 0.07], [0.21, -0.01, 2.87]]}, {"site": "Ga", "mean": 2.64, "tensor": [[2.69, 0.16, 0.02], [-0.14, 2.74, -0.18], [0.07, 0.05, 2.5]]}, {"site": "Al", "mean": 2.55, "tensor": [[2.53, -0.02, 0.05], [-0.02, 2.56, 0.01], [0.01, -0.09, 2.55]]}, {"site": "O1", "mean": -1.95, "tensor": [[-2.24, 0, 0.32], [0, -1.76, 0], [0.44, 0, -1.85]]}, {"site": "O2", "mean": -2.0, "tensor": [[-2.36, 0, -0.37], [0, -1.84, 0], [-0.35, 0, -1.79]]}, {"site": "O3", "mean": -2.0, "tensor": [[-1.65, 0.25, 0.08], [0.27, -1.7, -0.11], [0.05, -0.09, -2.67]]}, {"site": "O4", "mean": -1.95, "tensor": [[-1.96, -0.33, -0.06], [-0.31, -2.23, 0.49], [-0.08, 0.53, -1.65]]}, {"site": "O5", "mean": -1.93, "tensor": [[-1.87, 0.15, -0.29], [0.13, -2.14, 0.24], [-0.31, 0.3, -1.78]]}], "infrared_active_frequencies_cm-1": [66, 70, 83, 83, 89, 120, 131, 132, 142, 143, 185, 214, 216, 224, 245, 259, 277, 291, 330, 333, 349, 388, 413, 421, 450, 479, 496, 507, 533, 628, 631, 669, 727, 735, 816, 821, 829, 858, 865], "permittivity_that_each_adds": [0.3, 2.59, 0.3, 0.21, 0.6, 0.13, 0.88, 0.0, 0.56, 0.21, 0.09, 0.0, 0.14, 0.03, 0.02, 0.18, 0.06, 0.35, 0.11, 0.11, 0.12, 0.05, 0.09, 0.07, 0.01, 0.27, 0.01, 0.11, 0.05, 0.07, 0.05, 0.07, 0.07, 0.14, 0.08, 0.04, 0.07, 0.04, 0.0], "other_optical_frequencies_cm-1": [], "highest_polar_longitudinal_frequency_cm-1": 893}, "structure": {"cell": {"a": 9.173, "b": 5.259, "c": 8.917, "beta": 91.87}, "sites": [["Ba", "4c", 0.008, 0, 0.24], ["Ga", "4c", 0.1656, 0.47, 0.5551], ["Al", "4c", 0.1669, 0.522, 0.9451], ["O", "2a", 0, 0.6476, 0], ["O", "2b", 0, 0.2884, 0.5], ["O", "4c", 0.1657, 0.5815, 0.7507], ["O", "4c", 0.1797, 0.7475, 0.435], ["O", "4c", 0.1829, 0.194, 0.9803]], "relaxed_in": "r²SCAN", "starting_structure": "a calculated one from the Alexandria database"}, "ground_state": {"method": "r²SCAN", "program": "dft", "energy_above_hull_meV_per_atom": 14, "magnetic_order": "none"}, "notes_on_the_results": {"notes": ["Of the 8.27 that the ions add to the mean permittivity, 2.59 comes from the vibration at 70 cm⁻¹ (kinetic energy 57% Ba, 22% O and 19% Ga) and 0.88 from that at 131 cm⁻¹ (50% O, 30% Ba and 14% Ga). The lowest vibration that adds 0.1 or more is at 66 cm⁻¹ (51% Ba, 35% O and 12% Ga), and adds 0.30. The polar vibrations' mean frequency, weighted by what each adds and taken over inverse squares, is 98 cm⁻¹.", "The lowest optical vibration's kinetic energy is 51% Ba, 35% O and 12% Ga, and the highest one's 83% O and 15% Al."]}, "run_times": {"this_property": ["r²SCAN DFPT Γ-point phonons, permittivity and Born charges with their ground state (14 atoms, 50 k-points, further k-points of its own for the field's response): 36 s on 16 vCPUs (AMD EPYC)."]}}